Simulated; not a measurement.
{"formula": "Mg2VWO6", "space_group": "P1", "property": "magnetic ground state among collinear orders", "method": {"name": "r²SCAN+U (U = 1 eV on V and 3 eV on W)", "program": "dft", "known_error": "On oxides and halides with a U in our tests, it told rightly whether a magnet has a net moment or is an antiferromagnet in 158 of 184, missed measured ordered moments by 0.3 μB on average, and gave an order to 10 of 11 that really have none. Its competing phases and elements may have used one too. Put on one zero, their energies agreed within 0.13 meV per atom in nine of ten, but about one magnetic run in fifty ended in another state."}, "notes": ["The moments are spins alone, and a site's is that within a sphere whose radius is about 0.4 of its atom's shortest bond. That holds only a third to three quarters of a 4d or 5d ion's spin.", "The values with spin–orbit coupling rest on a further run, with no atom moved and the spins started along c. All the others leave it out.", "The gap in r²SCAN+U may be too narrow, but a U on Mo or W can also open a gap in a crystal that is really a metal.", "The magnetic orders were compared without spin–orbit coupling, which is strong on W, and can change which is lowest."], "caution": "Some of these results are doubtful; see the notes after them.", "structure": {"cell": {"a": 5.094, "b": 5.126, "c": 5.463, "alpha": 62.51, "beta": 62.38, "gamma": 60.82}, "sites": [["Mg", "1a", 0, 0, 0], ["Mg", "1a", 0.4942, 0.5106, 0.5013], ["V", "1a", 0.7064, 0.7073, 0.8776], ["W", "1a", 0.205, 0.2076, 0.3819], ["O", "1a", 0.0894, 0.8222, 0.6691], ["O", "1a", 0.3187, 0.5929, 0.1675], ["O", "1a", 0.4147, 0.1024, 0.6558], ["O", "1a", 0.5873, 0.9261, 0.171], ["O", "1a", 0.816, 0.4286, 0.6691], ["O", "1a", 0.9432, 0.3134, 0.1715]], "relaxed_in": "r²SCAN+U (U = 1 eV on V and 3 eV on W)", "starting_structure": "a calculated one from the Materials Project"}, "values": {"magnetic_order": "ferromagnetic", "kind_of_order_is_decided_in_this_method": true, "net_moment_μB_per_formula_unit": 3.0, "magnetisation_T": 0.33, "site_moments_μB": {"V": 1.54, "W": 0.44}, "with_spin_orbit": {"sizes_of_spin_moments_μB": {"V": 1.54, "W": 0.42}, "net_spin_moment_μB_per_formula_unit": 2.97}, "without_it_on_the_same_k_points": {"sizes_of_spin_moments_μB": {"V": 1.54, "W": 0.44}, "net_spin_moment_μB_per_formula_unit": 3.0}, "list_of_orders": [{"order": "parallel spins", "energy_meV_per_magnetic_atom": 0}, {"order": "spins opposed in 1/8 of the V–W pairs at 3.74 Å, 1/4 at 3.78 Å and half of the V–V pairs at 5.09 Å", "energy_meV_per_magnetic_atom": 1.8}, {"order": "spins opposed in 1/4 of the V–W pairs at 3.74 Å, half at 3.78 Å and all of the V–V pairs at 5.09 Å", "energy_meV_per_magnetic_atom": 3.6}, {"order": "spins opposed in half of the V–W pairs at 3.74 Å, all at 3.78 Å and all of the V–V pairs at 5.09 Å", "energy_meV_per_magnetic_atom": 11.8}, {"order": "V opposed to W (spins opposed in all of the V–W pairs at 3.74 Å, all at 3.78 Å and none of the V–V pairs at 5.09 Å)", "energy_meV_per_magnetic_atom": 30}]}, "ground_state": {"method": "r²SCAN+U", "program": "dft", "energy_above_hull_meV_per_atom": 63}, "notes_on_the_results": {"notes": ["By their coarse meshes of k-points, the list's energies can be several meV off.", "The lowest calculated mixture of competing phases rests on the fitted energy of W, with which that metal's compounds are usually off by 0.1 eV for each of its atoms, and seldom by over 0.3. Alloys and other metal-rich compounds of W are left out in r²SCAN+U, and one of them might lower the mixture.", "The pairs that O bridges at over 140° are V–O–W at 3.77 Å (140°).", "This is the lowest state found from 19 collinear starts. The list's distances and energies, per V or W atom, are from rougher runs with fewer k-points, on the structure relaxed from parallel spins. With the two compared states relaxed and with the full k-points, the best other state of short period (spins opposed in 1/4 of the V–W pairs at 3.74 Å, half at 3.78 Å and all of V–V at 5.09 Å) lies 3.5 meV per V or W atom higher. An order that turns over less often, as with two layers up and two down, or unevenly, as with one spin in four, lies closer to parallel spins, at +1.8 meV per V or W atom with the full k-points, but isn't counted as the best other state. The list leaves out further states, from +5.9 up.", "The electrons with a U may settle in several states, and this is the lowest that a search found in this cell."]}}